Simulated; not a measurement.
{"formula": "Ba3Ag8In3", "space_group": "C2/m", "property": "relaxed structure and formation energy", "method": {"name": "r²SCAN", "program": "dft", "known_error": "On alloys and other crystals with few anions or none in our tests, it missed measured formation enthalpies by 0.05 eV per atom and volumes by 1.5% on average. Its competing phases and elements may have used any of our builds. Put on one zero, their energies agreed within 0.13 meV per atom in nine of ten, but about one magnetic run in fifty ended in another state."}, "notes": ["A learned potential took the relaxation's first steps, and DFT finished it. No distortion of lower symmetry was looked for, except any that an order of spins or orbitals brings, so the crystal may be unstable against one.", "The hull is built from a list of measured and predicted phases of these elements, in the same method. Most of those were relaxed by a learned potential and then loosely by DFT, which in a few left the potential's cell as it was.", "In our tests the cohesive energies of 22 transition metals missed by 0.4 eV per atom on average, and a compound carries its elements' errors in proportion.", "The states at the Fermi level are averaged over about 0.1 eV.", "A label such as Ba1 counts that element's sites, in the structure's order.", "The formation energy is relative to bcc Ba, fcc Ag and tetragonal In.", "Our list of phases has no other structure of this formula, so none was compared."], "values": {"formation_energy_eV_per_atom": -0.281, "energy_above_hull_meV_per_atom": 35, "cohesive_energy_eV_per_atom": 2.87, "band_gap_eV": 0.0, "states_at_fermi_level_per_eV_per_atom": 0.52, "unenhanced_sommerfeld_coefficient_mJ_per_K2_per_mol_of_atoms": 1.22, "density_g_per_cm3": 7.41, "volume_Å3_per_atom": 25.92, "magnetic_order": "none", "dimensions_of_bonding": 3, "is_polar": false, "nearest_neighbours_Å": {"Ag–In": 2.76, "Ag–Ag": 2.83, "Ba–Ag": 3.24}, "neighbours": {"Ba1": "12 Ag (8 at 3.24 to 3.49 and 4 at 3.91 Å) and 4 In at 3.90 Å", "Ba2": "10 Ag at 3.41 to 3.70 Å and 5 In (2 at 3.79, 2 at 3.81 and 1 at 3.84 Å)", "Ag1": "1 In at 2.76 Å, 5 Ag (2 at 2.83, 2 at 2.93 and 1 at 3.41 Å) and 4 Ba (1 at 3.24, 2 at 3.48 and 1 at 3.57 Å)", "Ag2": "4 In (1 at 2.88, 2 at 2.89 and 1 at 2.90 Å), 3 Ag (2 at 2.90 and 1 at 3.41 Å) and 3 Ba (1 at 3.49 and 2 at 3.52 Å)", "Ag3": "3 Ag (2 at 2.83 and 1 at 2.87 Å), 1 In at 2.94 Å and 5 Ba (2 at 3.41, 2 at 3.44 and 1 at 3.70 Å)", "Ag4": "5 Ag (1 at 2.87, 2 at 2.90 and 2 at 2.93 Å), 3 In (1 at 3.01 and 2 at 3.11 Å) and 4 Ba (1 at 3.54, 1 at 3.67 and 2 at 3.91 Å)", "In1": "8 Ag (2 at 2.76, 2 at 2.90 and 4 at 3.11 Å) and 4 Ba at 3.79 Å", "In2": "5 Ag at 2.88 to 3.01 Å, 2 In at 3.42 Å and 5 Ba (2 at 3.81, 1 at 3.84 and 2 at 3.90 Å)"}, "lowest_mixture_of_other_formulas": [{"formula": "BaAg5", "space_group": "P6/mmm", "share_of_atoms": 0.6, "formation_energy_eV_per_atom": -0.164, "structure_is_from": "the Materials Project"}, {"formula": "BaIn2", "space_group": "Imma", "share_of_atoms": 0.3, "formation_energy_eV_per_atom": -0.655, "structure_is_from": "the Materials Project"}, {"formula": "BaAg5In", "space_group": "Pnma", "share_of_atoms": 0.1, "formation_energy_eV_per_atom": -0.213, "structure_is_from": "Alexandria"}], "energy_above_that_mixture_meV_per_atom": 35}, "structure": {"cell": {"a": 17.379, "b": 4.706, "c": 10.299, "beta": 120.5}, "sites": [["Ba", "2a", 0, 0, 0], ["Ba", "4i", 0.3015, 0, 0.3467], ["Ag", "4i", 0.102, 0, 0.3646], ["Ag", "4i", 0.1254, 0, 0.822], ["Ag", "4i", 0.3604, 0, 0.7457], ["Ag", "4i", 0.4869, 0, 0.2916], ["In", "2c", 0, 0, 0.5], ["In", "4i", 0.3178, 0, 0.9883]], "relaxed_in": "r²SCAN", "before_relaxation": {"source": "a calculated one from the Alexandria database", "space_group": "C2/m", "cell": {"a": 17.739, "b": 4.745, "c": 10.365, "beta": 120.89}, "sites": [["Ba", "2a", 0, 0, 0], ["Ba", "4i", 0.3017, 0, 0.3434], ["Ag", "4i", 0.1055, 0, 0.3714], ["Ag", "4i", 0.1266, 0, 0.825], ["Ag", "4i", 0.3583, 0, 0.7413], ["Ag", "4i", 0.488, 0, 0.2911], ["In", "2c", 0, 0, 0.5], ["In", "4i", 0.3199, 0, 0.9854]]}}, "notes_on_the_results": {"notes": ["The relaxed crystal is itself among the listed phases, one from Alexandria.", "No lower state came from starting with parallel spins."]}, "run_times": {"relaxation_and_ground_state": ["The learned potential PET-MAD, first guess at the structure, which DFT may not use (14 atoms): 12 s on 4 vCPUs (AMD EPYC).", "r²SCAN single point, 2 runs (14 atoms): 24 s (96 k-points, light settings) and 53 s (36 k-points, spin-polarised) on 4 vCPUs (Intel Xeon).", "r²SCAN single point, 3 runs (14 atoms): from 13 s to 19 s (both of those: 96 k-points, spin-polarised, light settings) on 16 vCPUs (Intel Xeon), summing to 51 s.", "r²SCAN relaxation (14 atoms, 120 k-points, 4 steps): 19 s on 16 vCPUs (Intel Xeon).", "r²SCAN single point with band energies (14 atoms, 120 k-points, bands at 218 k-points): 43 s on 16 vCPUs (Intel Xeon).", "Together these used 36 vCPU-minutes."]}}